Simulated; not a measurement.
{"formula": "CaCu2ZnAl", "space_group": "Imm2", "property": "optical response and colour of a metal", "method": {"name": "r²SCAN", "program": "dft", "known_error": "In our tests on 21 metals, its reflectance near 633 nm missed the measured one by 4 percentage points in the median, but by 19 to 28 in copper, TiN and AuAl₂, and in an earlier test by 38 in VN."}, "notes": ["The spectrum is that of independent particles, without local fields or spin–orbit coupling. The free electrons' damping isn't calculated, but taken as 0.1 eV. The transitions between bands are smeared by 0.1 eV, and their lifetimes, which would smooth peaks and dips, are left out.", "A reflectance is a flat surface's at normal incidence, and the colour is that of its mirror reflection in daylight. They and ε are means over polarisations. The film is free-standing and has that mean ε, and the sunlight is AM1.5G. The sphere is far smaller than the wavelength, and a value for a range is a mean over photon energy.", "r²SCAN puts the filled d bands of Cu too high, so any transitions from them begin too low, in a true metal by some tenths of an eV.", "The lowest plasmon is taken as the first energy at which ε₁ rises through zero with an ε₂ under 2, or under 5 if that zero is sharp. The strongest peak of energy loss can lie far higher. Over 8 eV ε₁ often grazes zero, so the plasmon can be many eV wide, and another zero could have counted. Its energy hasn't been tested against measurement."], "structure": {"cell": {"a": 3.895, "b": 4.126, "c": 10.854}, "sites": [["Ca", "2a", 0, 0, 0], ["Cu", "2a", 0, 0, 0.3908], ["Cu", "2b", 0, 0.5, 0.2601], ["Zn", "2a", 0, 0, 0.6163], ["Al", "2b", 0, 0.5, 0.7567]], "relaxed_in": "r²SCAN", "starting_structure": "a calculated one from the Alexandria database"}, "values": {"unscreened_plasma_energy_of_free_electrons_eV": 6.62, "least_unscreened_plasma_energy_over_polarisations_eV": 5.91, "polarisation_of_plasmon_and_onset": "along a", "lowest_plasmon_eV": 12.14, "interband_onset_eV": null, "reflectance_percent": {"450 nm": 65, "550 nm": 79, "633 nm": 77, "650 nm": 77}, "permittivity_at_633_nm": {"ε1": -16, "ε2": 12}, "interband_ε2": {"0.5 eV": 55, "0.75 eV": 47, "1 eV": 26, "1.25 eV": 30, "1.5 eV": 19, "2 eV": 11, "3 eV": 5.0, "5 eV": 4.7}, "plasmonic_quality_−ε1/ε2_at_633_nm": 1.4, "colour_CIELAB": {"L*": 91, "a*": -5, "b*": 10, "C*": 11}, "sunlight_absorbed_by_an_opaque_piece_percent": 23, "daylight_through_a_10_nm_film_percent": 35, "width_of_hyperbolic_range_eV": 0.0, "absorption_of_a_small_sphere_in_water_um2_per_um3": {"400 to 700 nm": 28, "700 to 1350 nm": 2.9}, "mean_interband_ε2_from_800_to_2500_nm": 34}, "ground_state": {"method": "r²SCAN", "program": "dft", "energy_above_hull_meV_per_atom": 100, "magnetic_order": "none"}, "notes_on_the_results": {"notes": ["The free electrons' plasma energy is 6.62 eV (7.3 along a, 6.6 along b and 5.9 along c). The plasmon is given for light polarised along a, where the crystal conducts best. With the transitions between bands, the lowest plasmon lies at 12.14 eV, where that polarisation's ε₁ rises through zero and ε₂, with the free electrons' part, is 0.73.", "Up to 8 eV, the mean ε₂ of the transitions between bands has a local peak of 6.9 at 3.8 eV. For light polarised along a, the ε₂ of the transitions between bands is already over 1 at 0.3 eV, the lowest energy that is looked at, so no onset is given. A clear window, in which it stays under 1 just above the plasmon, is looked for only where the plasmon lies under 5 eV.", "At 633 nm, by axis, ε is −20 + 8.1i along a, −10 + 14i along b and −18 + 13i along c. Depending on the polarisation, it reflects 86% along a, 66% along b and 78% along c, a contrast of 19 points by the unrounded values.", "The absorption of a small sphere of it in water has no strong, clear peak between 0.5 and 5 eV, but rises to 109 μm² per μm³ by 5 eV. The sphere's plasmon needs ε₁ near −3.5 and a small ε₂."]}, "run_times": {"this_property": ["r²SCAN single point with independent-particle optics (5 atoms, 720 k-points, 180-point k-mesh for the optics, 66 bands, k·p interpolation between the k-points): 53 s on 4 vCPUs (AMD EPYC)."]}}